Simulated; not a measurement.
{"formula": "MoFeIr2", "space_group": "I4/mmm", "property": "plasma frequency and Fermi velocity", "method": {"name": "r²SCAN", "program": "The DFT code and BoltzTraP2 26.3.1", "known_error": "In our tests on 28 metals, its plasma frequencies missed the measured ones by 13% in the median and were mostly too high, most of all in the magnets Fe and FeSn, at 1.7 and 2.6 times the measured."}, "notes": ["BoltzTraP2 interpolated the bands from 301 irreducible k-points. The sums over the Fermi surface are at 300 K, without spin–orbit coupling. The plasma frequency is Drude's, unscreened. All electrons are taken to have one mean free path λ, which isn't calculated. Correlations that make electrons heavier are left out.", "These are the figures of the magnetic order that is given, and can change much with that order.", "The remaining notes are on the crystal's structure and ground state.", "r²SCAN puts the magnetic metals Cr, Fe and Co too low in energy beside many of their compounds, so one that has been made can seem unstable, most of all where that element is among its competing phases.", "r²SCAN can give a metal moments that are too large, or that the real one lacks, and can choose the wrong order."], "values": {"plasma_frequency_eV": 5.96, "rms_fermi_velocity_1e5_m_per_s": 5.64, "resistivity_times_mean_free_path_1e-16_ohm_m2": 8.37, "lowest_plasma_frequency_eV": 5.83, "highest_plasma_frequency_eV": 6.03, "resistivity_times_mean_free_path_along_best_axis_1e-16_ohm_m2": 8.12, "resistivity_times_mean_free_path_along_worst_axis_1e-16_ohm_m2": 8.93, "spin_polarisation_of_current_percent": -7}, "structure": {"cell": {"a": 3.868, "c": 7.5}, "sites": [["Mo", "2a", 0, 0, 0], ["Fe", "2b", 0, 0, 0.5], ["Ir", "4d", 0, 0.5, 0.25]], "relaxed_in": "r²SCAN", "starting_structure": "a calculated one from the Alexandria database"}, "ground_state": {"method": "r²SCAN", "program": "dft", "energy_above_hull_meV_per_atom": 57, "magnetic_order": "ferromagnetic"}, "notes_on_the_results": {"notes": ["The plasma frequency is 6.03 eV in the ab plane and 5.83 along c, with a root mean square of 5.96.", "The resistivity times λ is 8.12 × 10⁻¹⁶ Ω m² in the ab plane and 8.93 along c, with a harmonic mean of 8.37.", "The mean plasma frequency is 4.07 eV for the majority spin and 4.35 eV for the minority spin, which add in squares. In these sums the two spins have 0.24 and 0.35 states per eV and atom, with root-mean-square velocities of 6.03 and 5.36 × 10⁵ m/s. With one relaxation time, the current's spin polarisation is 7%, in favour of the minority spin."]}, "run_times": {"this_property": ["r²SCAN single point with band energies, 3 runs (4 atoms, 3,888 k-points, spin-polarised): from 11 s (bands at 163 k-points) to 14 s (bands at 320 k-points) on 16 vCPUs (AMD EPYC), summing to 37 s.", "BoltzTraP2, band interpolation and Boltzmann transport, 2 runs (4 atoms, 11 bands): 22 s (301 irreducible k-points) and 23 s (163 irreducible k-points) on 4 vCPUs (AMD EPYC).", "Together these used 13 vCPU-minutes."]}}